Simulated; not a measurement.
{"formula": "Be3Mn4Si3O12Se", "space_group": "P-43n", "property": "Bader charges", "method": {"name": "r²SCAN+U (U = 1.7 eV on Mn), with Bader's analysis of the density", "program": "our DFT code", "known_error": "In our tests on over 100 crystals, our DFT code's and VASP's mean charges of an element differed by 0.01 e in the median, and by about 0.3 e at most, in perchlorates, where our DFT code's match a calculation with all the electrons."}, "notes": ["A Bader charge is not an oxidation state: in a salt it's usually smaller, and in an alloy it also counts how the atoms share the space.", "Our own script averages the atoms' charges, and gives any maximum of the density on a bond between two like atoms of a non-metal or metalloid to those atoms.", "The remaining notes are on the crystal's structure and ground state.", "In our tests on oxides, the gap in r²SCAN with a U missed measured ones by 0.5 eV on average, and was about as often too wide as too narrow.", "r²SCAN+U can choose the wrong magnetic order, or give one to a crystal that really has none."], "values": {"mean_charges_e": {"Be": 1.77, "Mn": 1.46, "Si": 3.32, "O": -1.66, "Se": -1.21}, "mean_basin_volumes_Å3": {"Be": 1.4, "Mn": 12.9, "Si": 2.8, "O": 15.7, "Se": 39.1}}, "structure": {"cell": {"a": 8.351}, "sites": [["Be", "6c", 0.25, 0.5, 0], ["Mn", "8e", 0.1774, 0.1774, 0.1774], ["Si", "6d", 0.25, 0, 0.5], ["O", "24i", 0.0793, 0.3578, 0.6425], ["Se", "2a", 0, 0, 0]], "relaxed_in": "r²SCAN+U (U = 1.7 eV on Mn)", "starting_structure": "a calculated one from the Materials Project"}, "ground_state": {"method": "r²SCAN+U", "program": "our DFT code", "energy_above_hull_meV_per_atom": 0, "magnetic_order": "antiferromagnetic"}, "run_times": {"this_property": ["Our DFT code, r²SCAN+U single point with Bader charges (46 atoms, 5×5×5 k-mesh, spin-polarised): 2.7 min on 16 vCPUs (AMD EPYC)."]}}